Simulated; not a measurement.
{"formula": "NpAm2N4", "space_group": "Pbam", "property": "altermagnetism and spin splitting", "method": {"name": "r²SCAN", "program": "dft", "known_error": "Its classing of a given order agreed with a second analysis for all 137 antiferromagnets in our tests, so it is as sure as the calculated order and structure."}, "notes": ["The values leave out spin–orbit coupling.", "The remaining notes are on the crystal's structure and ground state.", "Nearly all the compounds of Am from which the hull is built are copies of like elements' compounds, so a missing competing phase is likelier than usual.", "r²SCAN can give a metal moments that are too large, or that the real one lacks, and can choose the wrong order."], "caution": "The crystal's structure or ground state is in some doubt; see the notes after the results.", "values": {"is_altermagnet": false, "largest_spin_moment_within_a_sphere_μB": 5.39, "best_other_order_less_best_altermagnet_meV_per_magnetic_atom": -7.0}, "structure": {"cell": {"a": 5.874, "b": 9.866, "c": 3.567}, "sites": [["Np", "2a", 0, 0, 0], ["Am", "4h", 0.0625, 0.3227, 0.5], ["N", "4g", 0.1387, 0.8109, 0], ["N", "4h", 0.23, 0.0418, 0.5]], "relaxed_in": "r²SCAN", "starting_structure": "a guess, made by putting other elements into another crystal's structure, with its cell estimated from like compounds, by learned potentials and a fit to DFT's volumes"}, "ground_state": {"method": "r²SCAN", "program": "dft", "energy_above_hull_meV_per_atom": 0, "magnetic_order": "antiferromagnetic", "kind_of_order_is_decided_in_this_method": false}, "notes_on_the_results": {"notes": ["In the calculated order, spins are parallel out to 3.27 Å, and opposed in all of the Np–Np pairs at 3.57 Å and in 2/3 of the Am–Am pairs at 3.57 Å. The real crystal's pattern can be another.", "It isn't an altermagnet, since a translation takes one spin's atoms to the other's, which makes the two spins' bands the same at every k-point. Of the orders that were searched, the best altermagnet lies 7 meV per Np or Am atom higher.", "The remaining notes are on the crystal's structure and ground state.", "A partly filled 5f shell has several states in r²SCAN, and a calculation can end in one that is up to 0.1 eV per atom above the lowest, with another gap and another ranking of the magnetic orders. In our tests, r²SCAN's volumes for metals with moments on uranium, plutonium or americium ran from 6% too small to 15% too large. In our tests against measurement, r²SCAN bound trivalent americium too weakly, by about 0.8 eV for each Am atom, and tetravalent by 0.4. So it can make americium divalent where it really isn't.", "The moments on neptunium and americium are the spins alone, without the orbital moment, which opposes the spin and is usually as large or larger. The real moments on neptunium and americium, and their order, may be quite different, and in many such metals they vanish.", "The magnetic order is undecided, since the lowest states are too close to rank with confidence.", "DFT can miss strong correlation in the 5f bands of neptunium and americium, so the real states at the Fermi level may be quite different.", "Spin–orbit coupling takes the ground state's density of states at the Fermi level from 0.26 to 1.16 per eV per atom. So large a change may come from a sharp peak, and is then unreliable."]}}